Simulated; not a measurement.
{"formula": "K2CdO2", "space_group": "Pbcn", "property": "point defect", "of": {"defect": "C on O's site"}, "method": {"name": "r²SCAN supercell at one k-point, searched from several starting structures in PBEsol, corrected for its size, and set against HSE06's band edges", "program": "VASP 6.6.1, with our DFT code for the band edges and the permittivity, and pydefect 0.10.1 for the correction", "known_error": "Twenty-four acceptors' levels were 0.26 eV from measured ones on average, and mostly too deep; formation energies were 0.5 eV off for Schottky and Frenkel pairs, nearly all in halides, and a like calculation of neutral oxygen vacancies was 0.8 eV off."}, "notes": ["Charges from +4 to −2 were calculated, in a supercell of 80 atoms whose images lie 12.3 Å apart. There, at one mean-value k-point, away from Γ, VASP relaxed 23 defect structures with PBEsol, and then, with r²SCAN, the best at each charge that the defect held. A relaxation stops, often at its first step in the second functional, once it is predicted to gain under 4 meV more in the first or 8 meV in the second, and that gain is counted. One that runs out of steps may have up to 50 meV left. The size correction (after Kumagai and Oba) uses a static permittivity of 8.4 to 11.5 by axis.", "The remaining notes are on the crystal's structure and ground state.", "The gap of an oxide of Zn, Cd, In or tetravalent Sn in r²SCAN is often half the real one."], "caution": "Some of these results are doubtful; see the notes after them.", "structure": {"cell": {"a": 9.974, "b": 6.173, "c": 6.196}, "sites": [["K", "8d", 0.1554, 0.102, 0.1087], ["Cd", "4c", 0, 0.5388, 0.25], ["O", "8d", 0.0992, 0.3003, 0.4794]], "relaxed_in": "r²SCAN", "starting_structure": "a measured one from the Crystallography Open Database"}, "values": {"stable_charges": null, "transition_levels": null, "formation_energy_with_fermi_level_at_valence_band_top_eV": null, "formation_energy_with_fermi_level_in_mid_gap_eV": null}, "ground_state": {"method": "r²SCAN", "program": "our DFT code", "energy_above_hull_meV_per_atom": 0, "magnetic_order": "none"}, "notes_on_the_results": {"notes": ["The band edges are HSE06's, by our DFT code, 2.7 eV apart. Aligned by the mean electrostatic potential, HSE06's valence-band top lies 0.67 eV below r²SCAN's, and its conduction-band bottom 0.25 eV above r²SCAN's, whose gap is 1.81 eV with the supercell's settings. Unless it is said below, a deep level stays put while those edges move, so its depth changes by that edge's shift.", "The defect's levels aren't settled, since at a charge of +4 and +2 a run didn't finish or didn't settle.", "The study goes on without counting those runs of the defect, so none of the numbers below is settled. That leaves no calculated state at a charge of +4, though one there may be stable. It may lie far lower, so any formation energy below may be far too high, and any charge beyond those that were calculated is a guess. As the Fermi level rises through the gap, the defect's charge goes from +2 to +1, then 0. (+2/+1) lies 0.82 eV above the valence-band top and 1.91 eV below the conduction-band bottom. (+1/0) lies 2.31 eV above the valence-band top and 0.41 eV below the conduction-band bottom.", "At a charge of 0, it has 1 O at 1.27 Å, 2 Cd at 2.23 to 2.29 Å and 1 K at 2.97 Å, where O had 2 Cd at 2.19 to 2.27 Å and 4 K at 2.65 to 2.87 Å (of which 3 K are now 4.71 to 5.03 Å away), and lies 2.7 Å off the site. At a charge of +1, with one unpaired electron and 70% of the atoms' spin on one C and one O, it has 1 O at 1.25 Å and 1 Cd at 2.32 Å, where O had 2 Cd at 2.19 to 2.27 Å and 4 K at 2.65 to 2.87 Å (of which 4 K are now 4.25 to 5.79 Å away and 1 Cd is now 2.55 Å away), and lies 3.3 Å off the site, and one O atom has moved 1.2 Å away from the defect's site. At a charge of +2, it has 1 O at 1.25 Å and 2 Cd at 2.10 to 2.19 Å, where O had 2 Cd at 2.19 to 2.27 Å and 4 K at 2.65 to 2.87 Å (of which 4 K are now 3.53 to 5.00 Å away), and lies 2.5 Å off the site, and one O atom has moved 0.7 Å away from the defect's site.", "Formation energy, not settled: 4.99 eV with the Fermi level in mid-gap (2.81 eV at the valence-band top and 5.94 eV at the conduction-band bottom), under the conditions of growth that favour the defect most, with chemical potentials, counted from the elements at 0 K, of −2.32 eV for C and −2.73 eV for O, in equilibrium with solid K₆CdO₄ from the Materials Project, solid KCd₁₃ from the Materials Project and solid K₂CO₃ from the Materials Project.", "At a charge of +2 the defect can capture an electron from the conduction-band bottom, which frees 1.91 eV. Its luminescence isn't settled, since its levels aren't, so these numbers are only for information. The atoms then move, by 10.9 amu^½ Å in mass-weighted distance, and give 1.26 eV to phonons, so the emission peaks at 0.65 eV. Of that relaxation, 0.39 eV is the correction for the cell's size, mostly for the ions' polarisation beyond it. The motion and its forces are only those within the cell. By the forces that set off that motion, the phonons' mean energy is 48 meV, and so the Huang–Rhys factor is 26. That makes the band 0.58 eV wide at half its height in the cold, and 0.68 eV at 300 K. The two states' parabolas cross 0.08 eV up, which is the classical barrier to capture without light. Any error in HSE06's gap passes into these energies.", "At a charge of +4 and +2 at least one starting structure didn't settle, or rearranged the whole cell, and is left out.", "At a charge of 0, +1 and +2 it has moved so far that it is really an interstitial beside a vacancy. Only the nearest neighbours are listed, so longer bonds may be left out.", "The remaining notes are on the crystal's structure and ground state.", "Learned potentials relaxed some other structures of this formula and put them higher, and DFT didn't calculate them, so one may still be lower."]}, "run_times": {"this_property": ["Our DFT code, r²SCAN single point (20 atoms, 24 k-points): 21 s on 4 vCPUs (Intel Xeon).", "Our DFT code, HSE06 single point (20 atoms, 24 k-points): 69 s on 16 vCPUs (AMD EPYC).", "Our DFT code, r²SCAN single point with band energies (20 atoms, 75 k-points, bands at 4 k-points): 37 s on 4 vCPUs (Intel Xeon).", "Our DFT code, r²SCAN DFPT Γ-point phonons, permittivity and Born charges with their ground state (20 atoms, 36 k-points, further k-points of its own for the field's response): 97 s on 16 vCPUs (AMD EPYC).", "pydefect, finite-size charge corrections, 23 runs: 2 to 3 s each on 4 vCPUs (AMD EPYC), summing to 47 s.", "Its runs, timed or not, include those on the perfect crystal, and any on an element, but not those behind its hull of competing phases."]}}